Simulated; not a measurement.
{"formula": "CuNi3O4", "space_group": "Cmmm", "property": "lattice thermal conductivity", "of": {"temperature_K": 600}, "method": {"name": "the phonons' Boltzmann equation with three-phonon, four-phonon and isotope scattering but none by spins, and wave-like tunnelling between branches, on forces from r²SCAN+U", "program": "The DFT code, phono3py 4.13 and FourPhonon 1.3, with our own scripts for the force constants", "known_error": "In our test of r²SCAN near 300 K on 7 crystals with such strongly damped phonons, it was typically a factor of 1.4 from the measured value, and mostly too low. None of those was a metal or a magnet, or held hydrogen."}, "notes": ["The crystal is taken as perfectly ordered, and any mixing of its elements on one kind of site, as in a solid solution, would usually lower the conductivity, and greatly if their masses differ widely.", "The conductivity is a mean over directions, for the perfect lattice as it is at 0 K, whether or not that survives to this temperature.", "The force constants were fitted to the forces in 68 randomly displaced supercells, with Born charges found by perturbation theory with PBEsol+U, on the crystal as relaxed in that, with a U of 7 eV on Cu and 6.2 eV on Ni.", "The strongest bonds set the cubic forces' share, which says little of a loosely held atom.", "The carriers' medians are weighted by the heat that each mode carries, and that of the free path needn't be the product of the other two. These medians follow whichever modes still carry the heat, so more scattering can raise them.", "Branches are counted from the lowest at each wavevector.", "The phonons' mesh has 1,530 wavevectors, and a listed mode's share of the heat is that of all its equivalent wavevectors together. The modes nearest Γ also stand for the longer waves that the mesh misses, so their shares, and those of the lowest frequencies, depend on the mesh. The four-phonon rates are sampled at random, so the lifetime and share of a mode that is scattered mostly that way can be far off.", "Tunnelling between branches is in the conductivity, and is left out of the shares of the heat and of the medians.", "The grains' walls are taken to scatter every phonon. The values by axis within one grain have the bulk crystal's tunnelling.", "An element's sites are numbered in the order in which the structure lists them.", "The heat capacity and the diffusivity too are the vibrations' alone.", "Wavevectors q are in the reciprocal axes of the conventional cell. After ≡ comes the shortest equivalent one.", "The remaining notes are on the crystal's structure and ground state.", "r²SCAN binds monovalent Cu in oxides too weakly against divalent Cu and the metal, by about 0.1 eV for each Cu atom in our test against measurement. So it makes Cu₂O unstable against CuO and Cu, though the real one is stable.", "r²SCAN+U can choose the wrong magnetic order, or give one to a crystal that really has none."], "caution": "Some of these results are doubtful; see the notes after them.", "structure": {"cell": {"a": 5.825, "b": 8.785, "c": 2.901}, "sites": [["Cu", "2a", 0, 0, 0], ["Ni", "2b", 0.5, 0, 0], ["Ni", "4f", 0.25, 0.25, 0.5], ["O", "4h", 0.236, 0, 0.5], ["O", "4i", 0, 0.2718, 0]], "relaxed_in": "r²SCAN+U (U = 2.4 eV on Ni)", "starting_structure": "a calculated one from the Materials Project"}, "values": {"conductivity_W_per_m_K": 7.6, "conductivity_by_axis_W_per_m_K": {"a": 8.3, "b": 5.2, "c": 9.5}, "isotopically_pure_conductivity_W_per_m_K": 7.7, "conductivity_in_100_nm_grains_W_per_m_K": 5.2, "conductivity_by_axis_within_one_100_nm_grain_W_per_m_K": {"a": 5.6, "b": 3.3, "c": 6.6}, "frequency_below_which_heat_is_carried_in_100_nm_grains_cm-1": {"50%": 118, "90%": 274}, "percent_of_heat_by_the_lowest_three_branches_in_100_nm_grains": 62, "lattice_thermal_diffusivity_mm2_per_s": 1.8, "isochoric_heat_capacity_MJ_per_m3_K": 4.23, "heat_carriers": {"median_free_path_nm": 28, "median_speed_km_per_s": 3.3, "median_lifetime_ps": 6.6, "percent_of_heat_capacity_that_carries_half_the_heat": 0.53}, "frequency_below_which_heat_is_carried_cm-1": {"50%": 79, "90%": 234}, "percent_of_heat_by_frequency_cm-1": {"0 to 50": 34, "50 to 100": 24, "100 to 150": 17, "150 to 200": 10, "200 to 250": 7, "250 to 300": 3, "300 to 350": 1, "350 to 400": 1, "over 400": 4}, "percent_of_heat_by_branch": {"1": 34, "2": 26, "3": 16, "4": 3, "5": 3, "6": 3, "7 to 24": 17}, "modes_that_carry_the_most_heat": [{"branch": 2, "at": "q = (1/9, 0, 1/17)", "equivalent_wavevectors": 4, "frequency_cm-1": 35, "speed_km_per_s": 3.8, "lifetime_ps": 110, "percent_of_heat": 5.1}, {"branch": 1, "at": "q = (0, 0, 1/17)", "equivalent_wavevectors": 2, "frequency_cm-1": 23, "speed_km_per_s": 3.4, "lifetime_ps": 170, "percent_of_heat": 3.7}, {"branch": 1, "at": "q = (1/9, 0, 0)", "equivalent_wavevectors": 2, "frequency_cm-1": 21, "speed_km_per_s": 3.3, "lifetime_ps": 190, "percent_of_heat": 3.6}, {"branch": 2, "at": "q = (0, 1/5, 0)", "equivalent_wavevectors": 2, "frequency_cm-1": 25, "speed_km_per_s": 3.3, "lifetime_ps": 150, "percent_of_heat": 3.5}, {"branch": 1, "at": "q = (0, 1/5, 0)", "equivalent_wavevectors": 2, "frequency_cm-1": 25, "speed_km_per_s": 3.3, "lifetime_ps": 130, "percent_of_heat": 3.0}, {"branch": 1, "at": "q = (1/9, 0, 1/17)", "equivalent_wavevectors": 4, "frequency_cm-1": 31, "speed_km_per_s": 3.3, "lifetime_ps": 85, "percent_of_heat": 3.0}, {"branch": 3, "at": "q = (1/9, 0, 0)", "equivalent_wavevectors": 2, "frequency_cm-1": 47, "speed_km_per_s": 7.3, "lifetime_ps": 23, "percent_of_heat": 2.1}, {"branch": 3, "at": "q = (0, 0, 1/17)", "equivalent_wavevectors": 2, "frequency_cm-1": 50, "speed_km_per_s": 7.3, "lifetime_ps": 21, "percent_of_heat": 2.1}], "heat_capacity_weighted_anharmonic_linewidth_percent_of_frequency": 5.3, "cubic_forces_at_classical_thermal_displacements_percent_of_harmonic": 25, "four_phonon_percent_of_heat_carrying_phonons_scattering": 18, "tunnelling_percent_of_conductivity": 8}, "ground_state": {"method": "r²SCAN+U", "program": "dft", "energy_above_hull_meV_per_atom": 48, "magnetic_order": "antiferromagnetic", "kind_of_order_is_decided_in_this_method": false}, "notes_on_the_results": {"notes": ["The forces are those of the antiferromagnetic state that was calculated, at 0 K. Its spins then have less symmetry than the crystal, so the fit averages the force constants over their domains, and misses the harmonic forces by 1.5%. Heat that the spins carry is left out, and so is their scattering of phonons. That scattering would lower the lattice's part, above all where the spins are disordered. In our test at 300 K, MnF₂, MnO and MnTe, and NiO and Fe₂O₃ with a U, came out at 0.7 to 1.4 times their measured conductivities, but Cr₂O₃ at 3.4 times.", "The conductivity would be 24% higher without four-phonon scattering, and 1% lower in the relaxation-time approximation.", "Our own correction for the longest sound waves, which phono3py's mesh samples poorly, gives 12% of the conductivity.", "Tunnelling isn't calculated again for the mean values without four-phonon scattering, with one isotope of each element and in grains, but is held at 0.65 W/(m K).", "By the fitted force constants, the lowest optical mode at Γ is 157 cm⁻¹, moving the atoms mostly along b, with 63% of its kinetic energy on Cu and 28% on Ni (16% on Ni1 and 12% on Ni2); and the lowest mode of the waves that double the cell, at the zone-boundary point q = (1, 0, 0) ≡ (0, 1, 0), is 108 cm⁻¹, moving the atoms mostly along c, with 54% of its kinetic energy on Cu, 29% on Ni (29% on Ni1) and 17% on O (16% on O1).", "At 600 K its phonons are strongly damped. Heat then also shifts their frequencies, which is left out, and can change the value by a third or more.", "A separate calculation of its harmonic spectrum, by frozen waves, found no imaginary mode at its own wavevectors.", "The remaining notes are on the crystal's structure and ground state.", "The magnetic order is undecided, since the lowest states are too close to rank with confidence.", "The gap depends on the order: in r²SCAN+U and on the same k-points, another state, with a net moment of 1.0 μB per formula unit, has a gap that is 0.07 eV narrower.", "The crystal has moments on Cu, which has no U, and in our tests on such compounds the gap in r²SCAN+U was typically a third of HSE06's."]}, "run_times": {"this_property": ["Drawing of randomly displaced supercells: 2 s on 4 vCPUs (Intel Xeon).", "r²SCAN+U single point, 72 runs (spin-polarised): from 24 s (48 atoms, 12 k-points) to 2.3 min (80 atoms, 9 k-points) on 16 vCPUs, summing to 70 min.", "PBEsol+U single point, 4 runs (16 atoms, spin-polarised): from 10 s (48 k-points, light settings) to 19 s (4×4×4 k-mesh) on 4 vCPUs (AMD EPYC), summing to 56 s.", "PBEsol+U single point, 2 runs (16 atoms, spin-polarised): 15 s (384 k-points) and 16 s (245 k-points) on 16 vCPUs (AMD EPYC).", "PBEsol+U search for the lowest filling of the orbitals, 2 runs (16 atoms, 16 k-points, spin-polarised, light settings): 5 to 12 s each on 4 vCPUs (AMD EPYC).", "PBEsol+U relaxation (16 atoms, 5×5×5 k-mesh, spin-polarised, 5 steps): 19 s on 16 vCPUs (AMD EPYC).", "PBEsol+U single point with band energies, 3 runs (16 atoms, 245 k-points, spin-polarised): from 14 s (bands at 46 k-points) to 24 s (bands at 240 k-points) on 16 vCPUs (AMD EPYC), summing to 52 s.", "PBEsol+U DFPT permittivity and Born charges with their ground state (16 atoms, 144 k-points, 288-point k-mesh for the field's response in a reduced basis, spin-polarised): 5.5 min on 16 vCPUs (AMD EPYC).", "phono3py and FourPhonon, phonon Boltzmann transport with three-phonon scattering and randomly sampled four-phonon processes, after a fit of force constants to given forces (8 atoms, 1,530 three-phonon q-points): 3.1 min on 16 vCPUs (Intel Xeon).", "Together these used 22 vCPU-hours."]}}